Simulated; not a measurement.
{"formula": "NiSiF6", "space_group": "R-3", "property": "Bader charges", "method": {"name": "r²SCAN+U (U = 2.4 eV on Ni), with Bader's analysis of the density", "program": "our DFT code", "known_error": "In our tests on over 100 crystals, our DFT code's and VASP's mean charges of an element differed by 0.01 e in the median, and by about 0.3 e at most, in perchlorates, where our DFT code's match a calculation with all the electrons."}, "notes": ["A Bader charge is not an oxidation state: in a salt it's usually smaller, and in an alloy it also counts how the atoms share the space.", "Our own script averages the atoms' charges, and gives any maximum of the density on a bond between two like atoms of a non-metal or metalloid to those atoms.", "The remaining notes are on the crystal's structure and ground state.", "In our tests on five chlorides and bromides, the gap in r²SCAN with a U was up to 1.5 eV too narrow. We have tested no fluoride, whose gap may be several eV too narrow.", "r²SCAN+U can choose the wrong magnetic order, or give one to a crystal that really has none."], "caution": "The crystal's structure or ground state is in some doubt; see the notes after the results.", "values": {"mean_charges_e": {"Ni": 1.57, "Si": 3.42, "F": -0.83}, "mean_basin_volumes_Å3": {"Ni": 8.7, "Si": 2.3, "F": 12.5}}, "structure": {"cell": {"a": 4.828, "c": 12.817}, "sites": [["Ni", "3a", 0, 0, 0], ["Si", "3b", 0, 0, 0.5], ["F", "18f", 0.0329, 0.397, 0.2428]], "relaxed_in": "r²SCAN+U (U = 2.4 eV on Ni)", "starting_structure": "a calculated one from the Alexandria database"}, "ground_state": {"method": "r²SCAN+U", "program": "our DFT code", "energy_above_hull_meV_per_atom": 0, "magnetic_order": "ferromagnetic", "kind_of_order_is_decided_in_this_method": false}, "notes_on_the_results": {"notes": ["The remaining notes are on the crystal's structure and ground state.", "The magnetic order is undecided, since the lowest states are too close to rank with confidence.", "The gap depends on the order: in r²SCAN+U and on the same k-points, another state, with opposed spins and no net moment, has a gap that is 0.18 eV wider."]}, "run_times": {"this_property": ["Our DFT code, r²SCAN+U single point with Bader charges (8 atoms, 8×8×8 k-mesh, spin-polarised): 33 s on 4 vCPUs (AMD EPYC)."]}}